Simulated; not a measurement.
{"formula": "TiPd3", "space_group": "P6_3/mmc", "property": "relaxed structure and ground state", "method": {"name": "r²SCAN0", "program": "dft", "in_general": "The crystal is relaxed with density functional theory in a plane-wave PAW code, using r²SCAN0, a hybrid of r²SCAN with a quarter of exact exchange, with spin. DFT starts from a learned potential's guess (PET-MAD or PET-OMat) where that lies near the starting structure, and from the starting structure too where the guess goes far. A few collinear magnetic orders are tried wherever a moment survives, and the relaxation keeps the starting symmetry unless such an order lowers it. All this is at 0 K, for perfectly ordered crystals, without zero-point energy, spin–orbit coupling, a Hubbard U or long-range dispersion forces. Here r²SCAN relaxes each crystal first and searches its magnetic orders. r²SCAN0 then relaxes it again on a coarser k-mesh, and its energy is corrected to the usual mesh by the change that r²SCAN shows between the two. In HSE06, where we tested it, that leaves an error of about 2 meV per atom in an insulator, and up to 20 in a metal. Where both functionals give a crystal no moments and a gap of over 0.15 eV, and r²SCAN shows that the coarser mesh displaces its structure, that is corrected in the same way."}, "notes": ["r²SCAN0 began from r²SCAN's result, and ran on a coarser k-mesh. Its energy is corrected to the usual mesh by the change that r²SCAN shows between the two, which in a metal leaves it uncertain by 5 to 20 meV per atom."], "structure": {"cell": {"a": 5.473, "c": 8.93}, "sites": [["Ti", "2a", 0, 0, 0], ["Ti", "2c", "1/3", "2/3", 0.25], ["Pd", "6g", 0.5, 0, 0], ["Pd", "6h", 0.8338, 0.6676, 0.25]], "relaxed_in": "r²SCAN0", "starting_structure": "a calculated one from the Materials Project", "before_relaxation": {"space_group": "P6_3/mmc", "cell": {"a": 5.514, "c": 8.99}, "sites": [["Ti", "2a", 0, 0, 0], ["Ti", "2c", "1/3", "2/3", 0.25], ["Pd", "6g", 0.5, 0, 0], ["Pd", "6h", 0.8335, 0.667, 0.25]]}}, "values": {"volume_Å3_per_atom": 14.48, "density_g_per_cm3": 10.53, "band_gap_eV": 0.0, "magnetic_order": "none"}, "notes_on_the_results": {"notes": ["Relaxed TiPd₃: space group P6_3/mmc, 16 atoms in the primitive cell, 14.48 Å³ per atom, 10.53 g/cm³", "Neighbours: Ti1 has 12 Pd (6 at 2.73 and 6 at 2.74 Å) [cuboctahedron]. Ti2 has 12 Pd (6 at 2.73 and 6 at 2.74 Å) [anticuboctahedron]. Pd1 has 4 Ti (2 at 2.73 and 2 at 2.74 Å) and 8 Pd at 2.74 Å [cuboctahedron]. Pd2 has 8 Pd (2 at 2.73 and 6 at 2.74 Å) and 4 Ti (2 at 2.73 and 2 at 2.74 Å) [anticuboctahedron]. The shortest Ti–Ti distance is 3.87 Å.", "Formation energy: −0.756 eV per atom, from ω-Ti (space group P6/mmm; r²SCAN0 puts this form 25 meV per atom lower than hcp Ti) and fcc Pd (space group Fm-3m, ferromagnetic in the lowest state that our search found in r²SCAN0, unlike the real metal).", "Magnetism: no moments. No lower state with moments came from a search in r²SCAN, or from a start with high spins in r²SCAN0.", "r²SCAN had relaxed the crystal to 14.76 Å³ per atom.", "Band gap (r²SCAN0): none, so it is a metal."]}, "run_times": {"this_calculation": ["r²SCAN single point, 7 runs (16 atoms): from 5 s (75 k-points) to 30 s (486 k-points) on 4 vCPUs (AMD EPYC), summing to 2.2 min.", "r²SCAN relaxation (16 atoms, 245 k-points, 5 steps): 10 s on 16 vCPUs (AMD EPYC).", "r²SCAN0 single point (16 atoms, 75 k-points): 83 s on 16 vCPUs (AMD EPYC).", "r²SCAN0 single point, 2 runs (16 atoms, 75 k-points, spin-polarised): 4.1 to 9.4 min each on 32 vCPUs.", "r²SCAN0 relaxation (16 atoms, 75 k-points, 5 steps): 4.4 min on 16 vCPUs (AMD EPYC).", "Together these used 8.9 vCPU-hours."]}}